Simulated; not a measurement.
{"formula": "Cu7Ag", "space_group": "C2/m", "property": "orbital make-up of the electronic states", "method": {"name": "r²SCAN, with Löwdin's projections of the states", "program": "our DFT code", "known_error": "In our tests on 61 crystals, our DFT code and VASP agreed within 0.05 eV on a centre and 1 point on a share nine times in ten, but another choice of orbitals often changes a share by 10 to 60% of itself, and typically moves a centre by 0.1 eV, or by 0.3 for an early metal's d and 0.7 for a metal's p."}, "notes": ["Our DFT code projects the states on free atoms' orbitals, made orthogonal by Löwdin's method, and our own script averages over energy, so counts and shares are approximate.", "A shell's centre is the mean energy of the middle 80% of its filled states, over all its element's atoms, and its marks are the means around their 10% and 90% points. Its count includes its share of the bonds, so a formally empty shell has one too.", "Energies are from the Fermi level, and states are counted down to −12 eV. A shell may have gaps between its marks, so its centre is a mean and needn't be a level. Weight in a distant band can pull a mark far out, and the centre too.", "Densities of states are of both spins, and are converged to about 5%, except beside narrow peaks and in dips. Those at the Fermi level are averaged over about 0.1 eV, so beside a steep edge they take in its tail."], "caution": "Some of these results are doubtful; see the notes after them.", "values": {"filled_shells": {"Cu 3d": {"electrons_per_atom": 9.8, "centre_eV": -2.91, "lower_mark_eV": -4.5, "upper_mark_eV": -1.8}, "Ag 4d": {"electrons_per_atom": 9.8, "centre_eV": -5.47, "lower_mark_eV": -6.4, "upper_mark_eV": -2.9}}, "states_at_the_fermi_level_per_eV_per_atom": 0.28, "mean_states_per_eV_per_atom_in_ranges_from_the_fermi_level": {"−1.5 to 0 eV": 0.32, "−0.3 to 0 eV": 0.28, "0 to 0.3 eV": 0.28, "0 to 1.5 eV": 0.26}, "shares_at_the_fermi_level_percent": {"Cu 3d": 29, "Ag 4d": 2, "the rest": 68}, "states_at_the_fermi_level_per_eV_per_atom_of_its_element": {"Cu 3d": 0.095, "Ag 4d": 0.055}}, "structure": {"cell": {"a": 8.188, "b": 3.639, "c": 7.301, "beta": 116.2}, "sites": [["Cu", "2a", 0, 0, 0], ["Cu", "4i", 0.2451, 0, 0.363], ["Cu", "4i", 0.2523, 0, 0.883], ["Cu", "4i", 0.4981, 0, 0.7613], ["Ag", "2c", 0, 0, 0.5]], "relaxed_in": "r²SCAN", "starting_structure": "a calculated one from the Open Quantum Materials Database"}, "ground_state": {"method": "r²SCAN", "program": "our DFT code", "energy_above_hull_meV_per_atom": 56, "magnetic_order": "none"}, "notes_on_the_results": {"notes": ["Within 1.5 eV of the Fermi level the density of states, per eV and atom and averaged over about 0.1 eV, is highest (0.50) at the lower end of that range. Within 1.5 eV of the Fermi level it is lowest (0.25) at +1.45 eV.", "The rest of the states lies in shells that aren't named, such as most elements' outer s, or in no orbital, as between the atoms. At the Fermi level it is so large that the named shells are a poor description. Most metals' empty p shells aren't projected on, so their neighbours' counts and shares take in part of that weight.", "The remaining notes are on the crystal's structure and ground state.", "Another structure of this formula, one from OQMD in space group Pmmm, lies 5 meV per atom below the crystal."]}, "run_times": {"this_property": ["Our DFT code, r²SCAN single point with density of states (8 atoms, 11×11×11 k-mesh, 21×21×21 k-mesh for the density of states): 68 s on 16 vCPUs (AMD EPYC)."]}}